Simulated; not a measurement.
{"property": "hyperfine couplings of a paramagnetic defect, as ESR and ENDOR would see them", "host": "SiGe, ordered as zinc blende (the real alloy is random)", "formula": "SiGe", "defect": "an interstitial H", "symbol": "H_i", "charge": 0, "spin_S": "1/2", "method": "Every coupling is calculated by DFT, and not measured, in the plane-wave PAW program VASP 6.6.1 (a patched build), with the tensors as in Szász, Hornos, Marsman and Gali (Phys. Rev. B 88, 075202). Each is under its method's name: the screened hybrid HSE06; DD-PBE0, an unscreened hybrid with a share of 1/ε∞ = 0.081 of exact exchange (with ε∞ from HSE06 in our DFT code); the meta-GGA r²SCAN; or the GGA PBEsol. With less exact exchange a trapped carrier tends to spread further. The cell has 216 sites, on r²SCAN's lattice from our DFT code, with the Γ point alone, a cutoff of 400 eV and the PAW files Ge_GW, H and Si_GW. The starting structure and the spin came from an earlier search over sites, shapes and spins, in r²SCAN and HSE06 in our DFT code. HSE06 relaxed it at that spin, aiming at forces under 0.05 eV/Å. Each method was then made self-consistent at that one structure and spin, from HSE06's orbitals. To show the one k-point's error, which is probably smaller in the hybrids, PBEsol was also run on a 2×2×2 Monkhorst–Pack mesh. It leaves out the frozen core's polarisation at Ge and Si. No quadrupole coupling is given for Ge, as the field gradient there depends too much on the PAW file or on spin–orbit coupling. The calculation is scalar-relativistic, with no spin–orbit coupling, and so has no g shift and no orbital term. It has no vibrations either. Nuclear spins, moments and abundances are from EasySpin's table, after Stone (IAEA INDC(NDS)-0658 and 0650).", "lab_check": "For nuclei other than transition-metal guests' own, the method passed its check against 73 measured couplings of 45 centres: HSE06's median error in a coupling's size was 7%, with 65 within 30%. DD-PBE0's was 7%, r²SCAN's 10% and PBEsol's 19%. HSE06's median error in 16 measured quadrupole couplings' sizes was 8%, and 58 of 71 centres had the point group of their source's model. Signs weren't checked, and many of the measured values were read from abstracts or from others' tables. Another 8 measured centres have no finished calculation.", "known_error": "In tests in HSE06 on a few centres, the largest coupling of the atom with the most spin changed by up to 7% in a cell twice as large (5 centres, in SiC, AlN, Si₃N₄ and HfO₂), by up to 3% with a higher cutoff and finer grids (9 centres), and by under 1% when relaxed further (10). In the first two of those tests, weaker couplings changed by up to 11% and 6%. All of those were at the Γ point. For five more centres in smaller cells of InGaZnO₄, In₂O₃ and ZnO, three of them at a mean-value point, the higher cutoff and finer grids changed none by over 4%. In narrower gaps the spin reaches further, and the errors are larger: for Se⁺ in Si, in PBEsol, 512 sites on a mesh changed the nearest Si's coupling by about 20%, and a weaker one by over a factor of two. Each PAW file was tested on a few small radicals or free ions, against all-electron X2C in PySCF in the same functional, with the coupling's operator by our own code. Each isotope below has VASP's error in a for the worst test with s-like spin, and for the worst with pure p or d spin, whose a comes from polarisation alone, where there was such a test. Those errors are percentages of the all-electron HSE06 value, and a positive one lies on the side away from zero. With p or d spin, much of r²SCAN's and PBEsol's difference from HSE06 in a is this error in the core's treatment, so b and the atoms' spins compare the functionals more fairly. The field gradients weren't tested in that way. Quadrupole couplings of B, Zn, Ga, Ge and In may be somewhat off. Searching 61 defects again, with three times the random moves, found a lower state at 7 of their 183 stable charges (4%).", "definitions": "Couplings are for H = S·A·I, with the state's whole spin S, and include the sign of the isotope's magnetic moment. The isotropic part a is the contact term. The axial part b is half of the dipolar principal value of largest size, so an axial tensor has a + 2b along its axis and a − b across it. At g = 2, 28.0 MHz splits a line by 1 mT. Vzz is the electric field gradient's principal value of largest size, and η is |Vxx − Vyy|/|Vzz|. In the methods other than HSE06, b and Vzz are from the principal values whose axes lie nearest to HSE06's. An atom's spin is the net spin, in electrons, of all the space that is nearer to it than to any other atom, so a vacancy's is shared among its neighbours. The parts by angular momentum are those within its PAW sphere, which misses much of a diffuse orbital and can take in some of a neighbour's. Places are in Å from the defect's middle. They and the axes are in the Cartesian frame of the primitive cell below. A small v is a vacancy.", "notes": ["In the search this charge was never the lowest, at any Fermi level in the gap, so it would be seen only out of equilibrium, as after light or irradiation.", "In HSE06 19% of the net spin lies on the half of the cell's atoms that are furthest from the defect and from its main spins, so its couplings probably depend on the cell's size.", "In PBEsol on the mesh a level is partly filled, or a filled one lies above an empty one, so there the state isn't a gapped ground state at this spin.", "In PBEsol the largest coupling of the atom with the most spin differs between the one k-point and the mesh by 32% of the larger, so the other methods' values may be rough too."], "structure_in_HSE06": {"in_words": "One H lies between the sites, with 1 Si at 1.58 Å.", "atoms_as_element_x_y_z_spin": ["H 0.00 0.00 0.00 0.06", "Si 0.92 -0.92 0.91 0.04", "Si -1.58 1.58 1.22 0.02", "Si -1.58 -1.23 -1.59 0.02", "Si 1.23 1.58 -1.59 0.02", "Ge -0.22 0.22 2.68 0.03", "Ge 2.69 0.22 -0.23 0.03", "Ge -0.22 -2.69 -0.23 0.03", "Ge -2.93 0.17 -0.18 0.01", "Ge -0.17 2.93 -0.18 0.01", "Ge -0.17 0.17 -2.94 0.01", "Ge 2.51 -2.51 2.50 0.21"]}, "spin_on_all_atoms_by_element": {"HSE06": {"Ge": 0.57, "H": 0.06, "Si": 0.37}, "DD-PBE0": {"Ge": 0.54, "H": 0.03, "Si": 0.43}, "r²SCAN": {"Ge": 0.56, "H": 0.03, "Si": 0.41}, "PBEsol": {"Ge": 0.52, "H": 0.01, "Si": 0.47}, "PBEsol on the mesh": {"Ge": 0.52, "H": 0.03, "Si": 0.45}}, "isotopes": {"¹H": {"I": "1/2", "γ/2π_MHz/T": 42.577, "natural_abundance_percent": 99.9885, "tests_on_radicals": {"with s-like spin": {"all_electron_a_in_HSE06_MHz": 1440, "VASP's_error_percent": {"HSE06": 0, "r²SCAN": 1, "PBEsol": 0}}}}, "⁷³Ge": {"I": "9/2", "γ/2π_MHz/T": -1.49, "Q_barn": -0.19, "natural_abundance_percent": 7.73, "tests_on_radicals": {"with s-like spin": {"all_electron_a_in_HSE06_MHz": -209, "VASP's_error_percent": {"HSE06": 1, "r²SCAN": -2, "PBEsol": 1}}, "with pure p spin": {"all_electron_a_in_HSE06_MHz": -60.2, "VASP's_error_percent": {"HSE06": -3, "r²SCAN": -14, "PBEsol": 0}}, "VASP's_error_in_b_in_HSE06_percent": 1}}, "²⁹Si": {"I": "1/2", "γ/2π_MHz/T": -8.465, "natural_abundance_percent": 4.6832, "tests_on_radicals": {"with s-like spin": {"all_electron_a_in_HSE06_MHz": -416, "VASP's_error_percent": {"HSE06": 1, "r²SCAN": -5, "PBEsol": 2}}, "with pure p spin": {"all_electron_a_in_HSE06_MHz": -145, "VASP's_error_percent": {"HSE06": 3, "r²SCAN": -15, "PBEsol": 8}}, "VASP's_error_in_b_in_HSE06_percent": -1}}}, "about_the_shells": "No symmetry was imposed on the runs. The approximate point group has those of the crystal's operations that keep the nearby atoms within 0.07 Å (0.2 Å in a flexible network, if its bonds match), and the main spins and their couplings within 15%, in HSE06 or on a mesh if one was run. Spins and tensors are averaged over it, since the supercell and its k-point often have less symmetry than the defect. Where they split like nuclei by more than that, the group found is too low. A shell is the nuclei of one element that lie about as far from the defect's middle and whose principal values match within about 5% of the largest, by symmetry or by chance. Its values are their mean, and its place, neighbours and axis are those of one of them. Only the defect's own atoms, those with the most spin and the most strongly coupled are given, and none that lies nearly as close to the defect's image in the next cell. The values are for one frozen structure, whose spin can be gathered on fewer atoms than ESR finds. A real centre that hops or tunnels between like distortions shows their average, and one on another of the host's sites may differ.", "approximate_point_group": "C3v", "shells": [{"nucleus": "¹H", "count": 1, "role": "the defect's own", "caution": "Some of these results are doubtful; see the notes after them.", "place_Å": "0.00 0.00 0.00", "from_the_nearest_atom_with_the_most_spin_Å": 4.33, "neighbours": "1 Si at 1.58 Å", "spin_on_each_atom": {"HSE06": 0.056, "DD-PBE0": 0.026, "r²SCAN": 0.03, "PBEsol": 0.013, "PBEsol on the mesh": 0.031}, "spin_in_its_sphere_in_HSE06": {"s": 0.029}, "isotropic_a_MHz": {"HSE06": 111, "DD-PBE0": 49.7, "r²SCAN": 62.3, "PBEsol": 21.5, "PBEsol on the mesh": 55.2}, "axial_b_MHz": {"HSE06": 0.04, "DD-PBE0": 0.01, "r²SCAN": -0.02, "PBEsol": 0.01, "PBEsol on the mesh": 0.15}, "principal_values_in_HSE06_MHz": [112, 111, 111], "notes_on_the_results": {"caution": ["Between the one k-point and the mesh, PBEsol differs by over a third in this shell's largest hyperfine coupling, so every method is rough there."]}}, {"nucleus": "⁷³Ge", "count": 1, "role": "the one with the most spin in HSE06", "place_Å": "2.51 -2.51 2.50", "neighbours": "4 Si at 2.41 to 2.75 Å", "spin_on_each_atom": {"HSE06": 0.214, "DD-PBE0": 0.126, "r²SCAN": 0.136, "PBEsol": 0.08, "PBEsol on the mesh": 0.111}, "spin_in_its_sphere_in_HSE06": {"s": 0.021, "p": 0.112}, "isotropic_a_MHz": {"HSE06": -66.7, "DD-PBE0": -37.5, "r²SCAN": -40.5, "PBEsol": -24.6, "PBEsol on the mesh": -37.4}, "axial_b_MHz": {"HSE06": -11.8, "DD-PBE0": -6.91, "r²SCAN": -7.61, "PBEsol": -4.34, "PBEsol on the mesh": -5.76}, "principal_values_in_HSE06_MHz": [-90.4, -54.9, -54.9], "axis_of_b_in_HSE06": "-0.58 0.58 -0.58"}, {"nucleus": "⁷³Ge", "count": 3, "place_Å": "-0.22 0.22 2.68", "from_the_nearest_atom_with_the_most_spin_Å": 3.86, "neighbours": "4 Si at 2.38 to 2.41 Å and 1 H at 2.69 Å", "spin_on_each_atom": {"HSE06": 0.025, "DD-PBE0": 0.017, "r²SCAN": 0.018, "PBEsol": 0.013, "PBEsol on the mesh": 0.016}, "spin_in_its_sphere_in_HSE06": {"s": 0.002, "p": 0.015, "d": 0.001}, "isotropic_a_MHz": {"HSE06": -6.18, "DD-PBE0": -3.44, "r²SCAN": -4.09, "PBEsol": -2.45, "PBEsol on the mesh": -3.82}, "axial_b_MHz": {"HSE06": -1.61, "DD-PBE0": -1.07, "r²SCAN": -1.15, "PBEsol": -0.81, "PBEsol on the mesh": -0.84}, "principal_values_in_HSE06_MHz": [-9.4, -4.65, -4.49], "axis_of_b_in_HSE06": "0.66 -0.66 -0.37"}, {"nucleus": "²⁹Si", "count": 3, "place_Å": "3.93 -3.93 1.18", "from_the_nearest_atom_with_the_most_spin_Å": 2.41, "neighbours": "4 Ge at 2.40 to 2.42 Å", "spin_on_each_atom": {"HSE06": 0.025, "DD-PBE0": 0.018, "r²SCAN": 0.017, "PBEsol": 0.015, "PBEsol on the mesh": 0.018}, "spin_in_its_sphere_in_HSE06": {"p": 0.007, "d": 0.002}, "isotropic_a_MHz": {"HSE06": -1.3, "DD-PBE0": -0.94, "r²SCAN": -2.77, "PBEsol": -1.29, "PBEsol on the mesh": -3.32}, "axial_b_MHz": {"HSE06": -3.06, "DD-PBE0": -2.29, "r²SCAN": -2.23, "PBEsol": -1.76, "PBEsol on the mesh": -1.79}, "principal_values_in_HSE06_MHz": [-7.42, 2.34, 1.18], "axis_of_b_in_HSE06": "0.70 -0.70 -0.14"}, {"nucleus": "⁷³Ge", "count": 3, "place_Å": "5.33 -5.33 2.56", "from_the_nearest_atom_with_the_most_spin_Å": 4.0, "neighbours": "4 Si at 2.40 to 2.42 Å", "spin_on_each_atom": {"HSE06": 0.026, "DD-PBE0": 0.02, "r²SCAN": 0.021, "PBEsol": 0.015, "PBEsol on the mesh": 0.018}, "spin_in_its_sphere_in_HSE06": {"s": 0.001, "p": 0.016, "d": 0.001}, "isotropic_a_MHz": {"HSE06": -3.11, "DD-PBE0": -1.64, "r²SCAN": -2.83, "PBEsol": -1.33, "PBEsol on the mesh": -1.8}, "axial_b_MHz": {"HSE06": -1.79, "DD-PBE0": -1.38, "r²SCAN": -1.46, "PBEsol": -1.08, "PBEsol on the mesh": -1.04}, "principal_values_in_HSE06_MHz": [-6.69, -1.4, -1.25], "axis_of_b_in_HSE06": "-0.60 0.60 -0.54"}, {"nucleus": "²⁹Si", "count": 3, "place_Å": "6.72 -6.72 1.17", "from_the_nearest_atom_with_the_most_spin_Å": 6.11, "neighbours": "4 Ge at 2.40 to 2.41 Å", "spin_on_each_atom": {"HSE06": 0.011, "DD-PBE0": 0.009, "r²SCAN": 0.009, "PBEsol": 0.008, "PBEsol on the mesh": 0.009}, "spin_in_its_sphere_in_HSE06": {"p": 0.004}, "isotropic_a_MHz": {"HSE06": -3.01, "DD-PBE0": -1.72, "r²SCAN": -3.04, "PBEsol": -1.52, "PBEsol on the mesh": -2.96}, "axial_b_MHz": {"HSE06": -1.54, "DD-PBE0": -1.27, "r²SCAN": -1.28, "PBEsol": -1.04, "PBEsol on the mesh": -0.93}, "principal_values_in_HSE06_MHz": [-6.08, -1.68, -1.26], "axis_of_b_in_HSE06": "0.68 -0.68 -0.26"}, {"nucleus": "²⁹Si", "count": 3, "place_Å": "-1.58 1.58 1.22", "from_the_nearest_atom_with_the_most_spin_Å": 5.92, "neighbours": "4 Ge at 2.40 to 2.41 Å and 1 H at 2.54 Å", "spin_on_each_atom": {"HSE06": 0.015, "DD-PBE0": 0.014, "r²SCAN": 0.015, "PBEsol": 0.013, "PBEsol on the mesh": 0.012}, "spin_in_its_sphere_in_HSE06": {"p": 0.007}, "isotropic_a_MHz": {"HSE06": -0.55, "DD-PBE0": -0.52, "r²SCAN": -3.18, "PBEsol": -1.05, "PBEsol on the mesh": -0.73}, "axial_b_MHz": {"HSE06": -2.49, "DD-PBE0": -2.29, "r²SCAN": -2.33, "PBEsol": -2.0, "PBEsol on the mesh": -1.44}, "principal_values_in_HSE06_MHz": [-5.52, 2.04, 1.82], "axis_of_b_in_HSE06": "-0.60 0.60 -0.53"}, {"nucleus": "²⁹Si", "count": 1, "caution": "Some of these results are doubtful; see the notes after them.", "place_Å": "0.92 -0.92 0.91", "from_the_nearest_atom_with_the_most_spin_Å": 2.75, "neighbours": "1 H at 1.58 Å and 4 Ge at 2.39 to 2.75 Å", "spin_on_each_atom": {"HSE06": 0.037, "DD-PBE0": 0.027, "r²SCAN": 0.022, "PBEsol": 0.021, "PBEsol on the mesh": 0.029}, "spin_in_its_sphere_in_HSE06": {"p": -0.008, "d": 0.014}, "isotropic_a_MHz": {"HSE06": -0.39, "DD-PBE0": -5.2, "r²SCAN": -2.37, "PBEsol": -6.15, "PBEsol on the mesh": -11.1}, "axial_b_MHz": {"HSE06": 1.81, "DD-PBE0": 0.3, "r²SCAN": 1.11, "PBEsol": -0.32, "PBEsol on the mesh": 0.39}, "principal_values_in_HSE06_MHz": [3.24, -2.2, -2.2], "axis_of_b_in_HSE06": "-0.58 0.58 -0.58", "notes_on_the_results": {"caution": ["Between the one k-point and the mesh, PBEsol differs by over a third in this shell's largest hyperfine coupling, so every method is rough there."]}}], "agreement_between_methods": {"about": "Each is against HSE06. The overlap is 1 − Σ|s − s′|/Σ(|s| + |s′|) over all atoms, and is 1 where their spins are the same. The counts and the mean are over the shells above that have a principal value of 5 MHz or more in HSE06, and the mean is of the changes' sizes, in the principal value whose axis lies nearest to that of HSE06's largest.", "DD-PBE0": {"overlap_of_the_atoms'_spins": 0.8, "shells_with_the_same_sign_of_a": "7 of 7", "same_strongest_shell": false, "mean_change_in_the_largest_principal_value_percent": 34}, "r²SCAN": {"overlap_of_the_atoms'_spins": 0.81, "shells_with_the_same_sign_of_a": "7 of 7", "same_strongest_shell": true, "mean_change_in_the_largest_principal_value_percent": 26}, "PBEsol": {"overlap_of_the_atoms'_spins": 0.69, "shells_with_the_same_sign_of_a": "7 of 7", "same_strongest_shell": false, "mean_change_in_the_largest_principal_value_percent": 48}}, "host_crystal": {"space_group": "F-43m", "primitive_cell_Å": ["2.7734 -2.7734 0.0000", "-2.7734 0.0000 -2.7734", "2.7734 2.7734 0.0000"], "supercell_matrix": [[3, 6, 3], [3, 0, 3], [3, 0, -3]], "nearest_image_Å": 16.6}, "run_times": ["a rough start in PBEsol or PBEsol+U, an HSE06 relaxation, and the couplings in HSE06 and then in the three other methods, and in PBEsol on a mesh, in VASP (217 atoms): 21,154 s on 32 vCPUs (AMD EPYC)."]}